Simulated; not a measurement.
{"formula": "AgCuPtF6", "space_group": "P4_2nm", "property": "relaxed structure and formation energy", "method": {"name": "r²SCAN+U (U = 3 eV on Cu)", "program": "our DFT code", "known_error": "On oxides, oxysalts and halides of mono- and divalent Cu in our tests, each left out of the fit of its elements' energies, it missed measured formation enthalpies by 0.02 eV per atom on average. Its competing phases and elements may have used any of our builds. Put on one zero, their energies agreed within 0.13 meV per atom in nine of ten, but about one magnetic run in fifty ended in another state."}, "notes": ["A learned potential took the relaxation's first steps, and DFT finished it. No distortion of lower symmetry was looked for, except any that an order of spins or orbitals brings, so the crystal may be unstable against one.", "The values with spin–orbit coupling rest on a further run, with no atom moved. All the others leave it out. In our tests on six compounds, our DFT code and VASP differed by 0.01 eV per atom on average in the coupling's effect on the formation energy.", "The hull is built from a list of measured and predicted phases of these elements, in the same method. Most of those were relaxed by a learned potential and then loosely by DFT, which in a few left the potential's cell as it was.", "The energies of the metals with a U, and of O₂, F₂ and Cl₂, each have a shift that is fitted to measured formation enthalpies.", "A label such as F1 counts that element's sites, in the structure's order.", "The formation energy is relative to fcc Ag, Cu's fitted energy, fcc Pt and F₂'s fitted energy.", "Our list of phases has no other structure of this formula, so none was compared.", "r²SCAN+U puts Cu's and Ag's filled d levels too high, so such a compound's gap is typically 1 to 2 eV too narrow, and can close."], "values": {"formation_energy_eV_per_atom": -1.455, "energy_above_hull_meV_per_atom": 121, "band_gap_eV": 1.13, "gap_is_direct": false, "least_direct_gap_eV": 1.16, "density_g_per_cm3": 6.29, "volume_Å3_per_atom": 14.1, "magnetic_order": "none", "formation_energy_with_spin_orbit_eV_per_atom": -1.469, "band_gap_with_spin_orbit_eV": 1.15, "least_direct_gap_with_spin_orbit_eV": 1.18, "dimensions_of_bonding": 3, "is_polar": true, "nearest_neighbours_Å": {"Pt–F": 1.97, "Cu–F": 2.15, "Ag–F": 2.3}, "neighbours": {"Ag": "6 F (2 at 2.30, 2 at 2.37 and 2 at 2.42 Å) [AgF₆ octahedron, angles 71 to 103°]", "Cu": "6 F (2 at 2.15, 2 at 2.18 and 2 at 2.29 Å) [CuF₆ octahedron, angles 66 to 101°]", "Pt": "6 F (4 at 1.97 and 2 at 1.98 Å) [PtF₆ octahedron, angles 78 to 96°]", "F1": "1 Pt at 1.97 Å, 1 Cu at 2.29 Å and 1 Ag at 2.30 Å", "F2": "1 Pt at 1.98 Å, 1 Cu at 2.15 Å (Pt–F–Cu 140°) and 1 Ag at 2.42 Å", "F3": "1 Pt at 1.97 Å, 1 Cu at 2.18 Å and 1 Ag at 2.37 Å"}, "shortest_distances_of_other_pairs_Å": {"Ag–Cu": 3.29, "Ag–Pt": 3.38, "Cu–Pt": 3.45}, "lowest_mixture_of_other_formulas": [{"formula": "Ag2PtF6", "space_group": "P4_2/mnm", "share_of_atoms": 0.5, "formation_energy_eV_per_atom": -1.465, "structure_is_from": "OQMD"}, {"formula": "CuF2", "space_group": "P2_1/c", "share_of_atoms": 0.25, "formation_energy_eV_per_atom": -1.878, "structure_is_from": "the Materials Project"}, {"formula": "CuPtF6", "space_group": "P-1", "share_of_atoms": 0.222, "formation_energy_eV_per_atom": -1.682, "structure_is_from": "the Materials Project"}, {"formula": "Pt", "share_of_atoms": 0.028}], "energy_above_that_mixture_meV_per_atom": 121}, "structure": {"cell": {"a": 5.006, "c": 10.127}, "sites": [["Ag", "2a", 0, 0, 0], ["Cu", "2a", 0, 0, 0.3253], ["Pt", "2a", 0, 0, 0.6661], ["F", "4c", 0.176, 0.176, 0.5154], ["F", "4c", 0.1971, 0.1971, 0.8052], ["F", "4c", 0.2215, 0.2215, 0.1752]], "relaxed_in": "r²SCAN+U (U = 3 eV on Cu)", "before_relaxation": {"source": "a calculated one from the Alexandria database", "space_group": "P4_2nm", "cell": {"a": 5.058, "c": 10.157}, "sites": [["Ag", "2a", 0, 0, 0], ["Cu", "2a", 0, 0, 0.3247], ["Pt", "2a", 0, 0, 0.6667], ["F", "4c", 0.1749, 0.1749, 0.5091], ["F", "4c", 0.2044, 0.2044, 0.8075], ["F", "4c", 0.2154, 0.2154, 0.1815]]}}, "notes_on_the_results": {"notes": ["Through its 6 F, Ag shares edges with 1 Cu and 1 Pt, and corners with 4 Cu and 4 Pt. Through its 6 F, Cu shares edges with 1 Ag and 1 Pt, and corners with 4 Ag and 4 Pt. Through its 6 F, Pt shares edges with 1 Ag and 1 Cu, and corners with 4 Ag and 4 Cu.", "No lower state came from starting with parallel or opposed spins.", "Occupations of the d shells' natural orbitals, out of 1 for each spin, with U = 3 eV on Cu: Cu, 1.00 × 3, 0.97, 0.95 in both spins.", "The band gap is indirect, from a point near k = (0.22, 0.22, 0) to A. The least direct gap lies at A. Here k is in the reciprocal axes of the conventional cell."]}, "run_times": {"relaxation_and_ground_state": ["The learned potential PET-MAD, first guess at the structure, which DFT may not use (18 atoms): 15 s on 4 vCPUs (AMD EPYC).", "Our DFT code, r²SCAN+U single point, 5 runs (18 atoms): from 9 s (75 k-points, light settings) to 21 s (144 k-points) on 4 vCPUs (AMD EPYC), summing to 82 s.", "Our DFT code, r²SCAN+U relaxation (18 atoms, 75 k-points, 6 steps): 14 s on 16 vCPUs (AMD EPYC).", "Our DFT code, r²SCAN+U single point with band energies (18 atoms, 144 k-points, bands at 44 k-points): 16 s on 16 vCPUs (AMD EPYC).", "Our DFT code, r²SCAN+U single point with band energies (18 atoms, 144 k-points, bands at 17 k-points): 24 s on 4 vCPUs (AMD EPYC).", "Our DFT code, r²SCAN+U+SOC single point with band energies (18 atoms, 32 k-points, bands at 13 k-points): 14 s on 16 vCPUs (AMD EPYC).", "Together these used 20 vCPU-minutes."]}}